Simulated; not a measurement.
{"fragment": "Zn(Me-amd)(C2H5)", "formula": "ZnC6H14N2", "abbreviations": {"Me-amd": "N,N'-dimethylacetamidinate, C4H9N2"}, "face": "Ir(111)", "about": "Part of a network of reactions for the thermal atomic layer deposition of Ir on itself. The slab was cut from the crystal at rev-vdW-DF2's lattice (a = 3.859 Å), and is 11.1 Å thick, with its lowest 67% of atoms held. In rev-vdW-DF2's tests of this slab with Cl, CO and an adatom, a finer k-mesh than the energies' moved an energy of adsorption by up to 0.02 eV (1.0%), a wider cell (where the site was the same) by 0.05 eV (2.3%), and more held layers by 0.06 eV (2.9%), where the percentages are of those energies' mean size.", "method": "Plane-wave PAW DFT. rev-vdW-DF2 made the structures and vibrations, from starts that learned potentials proposed, and r²SCAN+rVV10, optB88-vdW and RPBE are single points on those structures. optB88-vdW is close kin to rev-vdW-DF2, so their agreement shows little, and RPBE has no dispersion, so it binds large fragments too weakly. A star marks what is adsorbed. Each fragment is alone in its cell on a clean face, where a film that grows is crowded and rough. Energies are electronic, with no zero-point energy unless they say so. The slab is Ir96, with its lowest 64 atoms held, in a cell of 1.03 nm² by 30 Å, with a dipole correction. Its k-mesh is 2×2 shifted for structures and 3×3 shifted for energies, which are extrapolated from a Gaussian smearing of 0.2 eV. Each energy had a search for lower electronic states. rev-vdW-DF2's also tested for a magnet, and the other methods have spin only where it found one. Free molecules and solids were relaxed in rev-vdW-DF2 too, in cells and meshes of their own, and each method has one cutoff for them and the slab. Atoms count as bonded within 1.22 times the sum of their covalent radii plus 0.1 Å, and hollows of different stacking aren't told apart. Wavenumbers are with the slab held still, so by the reduced mass the stretch of a bond to one of its atoms is too low, by up to about half where that atom is much the lighter.", "search": "The learned potential PET-MAD relaxed 112 starts, which were made by docking it at random sites. It then tried 96 changes to the lowest. Another learned potential relaxed 144 more starts. DFT relaxed 5 of the proposed structures.", "known_errors": ["Against 9 binding energies of H, O and small molecules on Ru, Rh and Ir, derived from measurements, the mean absolute error was 0.33 eV (29% of the mean size) in rev-vdW-DF2, 0.49 (43%) in r²SCAN+rVV10, 0.33 (29%) in optB88-vdW and 0.29 (25%) in RPBE. In rev-vdW-DF2, all of them were too strong. RPBE's error is mostly that of NH₃ and two alkanes, which it binds too weakly or not at all. In rev-vdW-DF2, 7 differences between them of over 0.2 eV (0.61 on average) were 25% off, and 100% had the right sign. So rev-vdW-DF2 missed our pass mark (0.2 eV and 25%, with differences under 50% off and 85% right in sign). Trends between faces are barely tested. No measured case had a halogen, a precursor or a large ligand, or was on Mo or a compound.", "In all 26 whole reactions that were checked against tabulated enthalpies (of metal halides, carbonyls and RuO₄), all four methods put the way from the gaseous precursor to the film too far uphill, by a mean 1.6 to 1.9 eV a molecule (47% to 57% of the mean size). Their spread doesn't show this error, and how it's shared among the steps is unknown.", "A random 75 early fragments were searched again, about three times as hard and from another seed. In rev-vdW-DF2 that found a state over 0.1 eV lower (3% of a mean formation energy) in 6 of them, by at most 0.8 eV. The larger ones among them had had about 50 to 65 starts on PET-MAD, where later ones have 112."], "first_starts_that_became_something_else_on_PET-MAD": {"Zn(C2H5)* + Me-amd*": 64, "Zn(Me-amd)* + C2H5*": 10}, "adsorption_energy_eV": {"reaction": "Zn(Me-amd)(C2H5)(g) → Zn(Me-amd)(C2H5)*", "rev-vdW-DF2": -3.06, "r²SCAN+rVV10": -3.61, "optB88-vdW": -3.03, "RPBE": -0.57, "range": "3.04 eV, 118% of their mean size (0.58 eV without RPBE)", "signs": "agree"}, "formation_energy_eV": {"reaction": "Zn(solid) + 6 CH4(g) + 2 NH3(g) → Zn(Me-amd)(C2H5)* + 8 H2(g)", "rev-vdW-DF2": 3.6, "r²SCAN+rVV10": 3.9, "optB88-vdW": 3.5, "RPBE": 6.87, "range": "3.37 eV, 75% of their mean size (0.40 eV without RPBE)", "signs": "agree"}, "desorption": {"about": "Whole, by detailed balance with an ideal gas, assuming that every collision sticks with no barrier, on 15 sites a nm². It may react sooner. The adsorbate's atoms vibrate harmonically on a rigid slab, with imaginary modes and those under 50 cm⁻¹ raised to that, which understates the entropy of what is loosely bound.", "°C": [200, 300, 400], "rev-vdW-DF2_zero_point_change_on_adsorbing_eV": 0.04, "free_energy_of_adsorption_at_10_Pa_eV": {"rev-vdW-DF2": [-1.32, -0.96, -0.6], "r²SCAN+rVV10": [-1.87, -1.51, -1.15], "optB88-vdW": [-1.29, -0.93, -0.57]}, "log10_rate_constant_per_s": {"rev-vdW-DF2": [-10.3, -4.7, -0.8], "r²SCAN+rVV10": [-16.1, -9.5, -4.9], "optB88-vdW": [-10.0, -4.4, -0.6], "range": [6.1, 5.1, 4.3]}, "unbound_at_this_structure_or_too_weakly_bound_for_a_rate_in": ["RPBE"]}, "in_rev-vdW-DF2": {"bonded": "Zn to 3 Ir; N to 2 Ir; C to 1 Ir; N to 1 Ir", "bonds_to_the_slab_Å": {"Zn1–Ir(s)": [2.55, 2.8, 2.91], "N13–Ir(s)": [2.09, 2.17], "C14–Ir(s)": [2.1], "N19–Ir(s)": [2.18]}, "own_bonds_Å": {"Zn1–C2": 1.98, "C2–C5": 1.52, "C9–N13": 1.48, "N13–C14": 1.49, "C14–C15": 1.52, "Zn1–N19": 2.06, "C14–N19": 1.47, "N19–C20": 1.47}, "bader_charge_e": -0.12, "bader_charges_e": {"Zn1": 0.74, "C2": -0.24, "C5": 0.03, "C9": 0.3, "N13": -0.9, "C14": 0.47, "C15": 0.02, "N19": -0.97, "C20": 0.31}, "work_function_eV": {"clean": 5.75, "with_it": 4.46}, "d_band_centre_of_the_bonded_atoms_when_clean_eV": -2.13, "largest_move_of_a_slab_atom_Å": 0.19, "wavenumbers_cm-1": "42 50 72 84 94 133 140 166 177 197 226 229 240 272 295 310 325 346 349 368 434 482 523 557 610 651 733 808 892 925 994 996 1016 1042 1067 1072 1081 1107 1115 1122 1169 1205 1346 1355 1373 1383 1398 1406 1409 1416 1423 1425 1435 1436 1440 2840 2896 2906 2914 2922 2944 2950 2960 2980 2981 2997 3004 3019 3033", "poses_and_their_eV_above_it_on_the_structures_mesh": [["Zn to 3 Ir; N to 2 Ir; C to 1 Ir; N to 1 Ir", 0.0], ["Zn to 3 Ir; N to 2 Ir; C to 1 Ir; N to 1 Ir", 0.05], ["Zn to 3 Ir; N to 2 Ir; C to 1 Ir; N to 1 Ir", 0.08], ["Zn to 3 Ir; N to 1 Ir (×2); C to 1 Ir", 0.17], ["Zn to 3 Ir; C to 1 Ir; N to 1 Ir (×2)", 0.17]], "structure_Å": "Zn1 0.00 0.00 2.27; C2 0.82 0.85 3.86; H3 1.74 0.27 4.06; H4 0.13 0.68 4.70; C5 1.14 2.33 3.69; H6 0.25 2.93 3.44; H7 1.87 2.50 2.87; H8 1.58 2.76 4.61; C9 -3.06 1.10 2.89; H10 -3.04 2.15 2.56; H11 -3.99 0.92 3.44; H12 -2.20 0.91 3.55; N13 -2.99 0.23 1.70; C14 -2.79 -1.22 1.96; C15 -3.72 -1.76 3.04; H16 -4.74 -1.40 2.82; H17 -3.74 -2.85 3.03; H18 -3.42 -1.41 4.04; N19 -1.36 -1.54 2.15; C20 -1.08 -2.70 3.01; H21 0.00 -2.89 3.02; H22 -1.42 -2.50 4.04; H23 -1.58 -3.62 2.64; Ir(s) -0.49 -1.79 0.17; Ir(s) -1.77 0.67 0.05; Ir(s) 0.98 0.61 -0.01; Ir(s) -4.46 0.56 0.13; Ir(s) -3.19 -1.85 0.00"}, "run_times": ["a search for a fragment's poses with the learned potential PET-MAD (119 atoms): 1,073 s on 16 vCPUs (AMD EPYC).", "relaxations with a learned potential, and not DFT (119 atoms): 29 s on one shared H100.", "rev-vdW-DF2 relaxation of a slab, 6 runs (96 to 119 atoms): 58 to 2,821 s each on 16 vCPUs (AMD EPYC, Intel Xeon).", "rev-vdW-DF2 single point on a slab, with a search for lower electronic states, 3 runs (96 to 119 atoms): 37 to 665 s each on 16 vCPUs (AMD EPYC).", "r²SCAN+rVV10 single point on a slab, with a search for lower electronic states, 2 runs (96 to 119 atoms): 276 to 586 s each on 16 vCPUs (AMD EPYC, Intel Xeon).", "optB88-vdW single point on a slab, with a search for lower electronic states, 2 runs (96 to 119 atoms): 70 to 286 s each on 16 vCPUs (AMD EPYC, Intel Xeon).", "RPBE single point on a slab, with a search for lower electronic states, 2 runs (96 to 119 atoms): 52 to 72 s each on 16 vCPUs (AMD EPYC).", "rev-vdW-DF2 force constants of an adsorbate by finite differences in the DFT code, 4 runs (119 atoms): 894 to 3,890 s each on 16 vCPUs (AMD EPYC, Intel Xeon)."]}